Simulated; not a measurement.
{"formula": "Am(NO3)(SO4)·3H2O", "space_group": "P2_1/m", "property": "Bader charges", "method": {"name": "r²SCAN+rVV10, with Bader's analysis of the density", "program": "our DFT code", "known_error": "In our tests on over 100 crystals, our DFT code's and VASP's mean charges of an element differed by 0.01 e in the median, and by about 0.3 e at most, in perchlorates, where our DFT code's match a calculation with all the electrons."}, "notes": ["Sites are numbered by element in the order of the structure's list, and are given only where an element's atoms differ by 0.05 e or more.", "A Bader charge is not an oxidation state: in a salt it's usually smaller, and in an alloy it also counts how the atoms share the space.", "Our own script averages the atoms' charges, and gives any maximum of the density on a bond between two like atoms of a non-metal or metalloid to those atoms.", "The values leave out spin–orbit coupling.", "The remaining notes are on the crystal's structure and ground state.", "Nearly all the compounds of Am from which the hull is built are copies of like elements' compounds, so a missing competing phase is likelier than usual.", "A partly filled 5f shell has several states in r²SCAN, and a calculation can end in one that is up to 0.1 eV per atom above the lowest, with another gap and another ranking of the magnetic orders. In our tests against measurement, r²SCAN bound trivalent americium too weakly, by about 0.8 eV for each Am atom, and tetravalent by 0.4. So it can make americium divalent where it really isn't.", "The ground state's moments on americium are the spins alone, without the orbital moments that spin–orbit coupling brings. In trivalent americium, the usual kind, the orbital moment cancels the spin, so americium may really have no moment.", "r²SCAN puts the filled 5f levels of americium too high and the empty ones too low, so the real gap may be much wider than r²SCAN's, as it was by 1.5 to 2 eV in our tests of three dioxides.", "With spin–orbit coupling a gap in r²SCAN+rVV10 is usually too narrow, so it needn't be nearer the real one than the gap without.", "r²SCAN+rVV10 can choose the wrong magnetic order, or give one to a crystal that really has none."], "caution": "The crystal's structure or ground state is in some doubt; see the notes after the results.", "values": {"mean_charges_e": {"N": 0.9, "H": 0.64, "Am": 2.29, "S": 4.08, "O": -1.11}, "charges_of_unlike_sites_e": {"O1": -0.53, "O2": -1.4, "O3": -1.25, "O4": -1.42, "O5": -1.24, "O6": -0.59, "O7": -1.42}, "mean_basin_volumes_Å3": {"N": 5.6, "H": 1.8, "Am": 16.6, "S": 3.5, "O": 15.1}}, "structure": {"cell": {"a": 6.074, "b": 6.972, "c": 8.869, "beta": 93.73}, "sites": [["N", "2e", 0.1761, 0.25, 0.0226], ["H", "4f", 0.0289, 0.0497, 0.2722], ["H", "4f", 0.1066, 0.5864, 0.4048], ["H", "4f", 0.2792, 0.6367, 0.0553], ["Am", "2e", 0.3417, 0.25, 0.7119], ["S", "2e", 0.5013, 0.25, 0.3803], ["O", "2e", 0.0798, 0.25, 0.1402], ["O", "2e", 0.2783, 0.25, 0.4409], ["O", "2e", 0.6805, 0.25, 0.8849], ["O", "2e", 0.6592, 0.25, 0.5165], ["O", "4f", 0.0208, 0.0493, 0.6609], ["O", "4f", 0.2259, 0.0958, 0.9581], ["O", "4f", 0.4726, 0.5784, 0.7136]], "relaxed_in": "r²SCAN+rVV10", "starting_structure": "a guess, made by putting other elements into another crystal's structure, with its cell estimated from like compounds, by learned potentials and a fit to DFT's volumes"}, "ground_state": {"method": "r²SCAN+rVV10", "program": "our DFT code", "energy_above_hull_meV_per_atom": 0, "magnetic_order": "ferromagnetic", "kind_of_order_is_decided_in_this_method": false}, "notes_on_the_results": {"notes": ["The remaining notes are on the crystal's structure and ground state.", "The magnetic order is undecided, since the lowest states are too close to rank with confidence."]}, "run_times": {"this_property": ["Our DFT code, r²SCAN+rVV10 single point with Bader charges (38 atoms, 120 k-points, spin-polarised): 1.9 min on 16 vCPUs (Intel Xeon)."]}}